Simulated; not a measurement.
{"formula": "NaAgPbBr4", "space_group": "Imma", "property": "orbital make-up of the electronic states", "method": {"name": "r²SCAN+rVV10, with Löwdin's projections of the states", "program": "our DFT code", "known_error": "In our tests on 61 crystals, our DFT code and VASP agreed within 0.05 eV on a centre and 1 point on a share nine times in ten, but another choice of orbitals often changes a share by 10 to 60% of itself, and typically moves a centre by 0.1 eV, or by 0.3 for an early metal's d and 0.7 for a metal's p."}, "notes": ["Our DFT code projects the states on free atoms' orbitals, made orthogonal by Löwdin's method, and our own script averages over energy, so counts and shares are approximate.", "A shell's centre is the mean energy of the middle 80% of its filled states, over all its element's atoms, and its marks are the means around their 10% and 90% points. Its count includes its share of the bonds, so a formally empty shell has one too.", "Energies are from the valence-band top, and states are counted down to −12 eV, or −17 for Pb 6s, Pb 6p and Br 4p. A shell may have gaps between its marks, so its centre is a mean and needn't be a level. Weight in a distant band can pull a mark far out, and the centre too.", "The shares of the highest filled and the lowest empty state are means over any states that are degenerate with them. Those within 0.3 eV can differ, since a flatter band nearby can outweigh that state.", "The rest of the states lies in shells that aren't named, such as most elements' outer s, or in no orbital, as between the atoms. At the lowest empty state it is so large that the named shells are a poor description. Most metals' empty p shells aren't projected on, so their neighbours' counts and shares take in part of that weight.", "These states are calculated without spin–orbit coupling, which would split Br 4p and Pb 6p.", "The remaining notes are on the crystal's structure and ground state.", "r²SCAN+rVV10 puts Cu's and Ag's filled d levels too high, so such a compound's gap is typically 1 to 2 eV too narrow, and can close.", "With spin–orbit coupling a gap in r²SCAN+rVV10 is usually too narrow, so it needn't be nearer the real one than the gap without."], "structure": {"cell": {"a": 8.383, "b": 8.813, "c": 11.844}, "sites": [["Na", "4c", 0.25, 0.25, 0.25], ["Ag", "4e", 0, 0.25, 0.6526], ["Pb", "4a", 0, 0, 0], ["Br", "8h", 0, 0.0207, 0.2532], ["Br", "8i", 0.2496, 0.25, -0.0004]], "relaxed_in": "r²SCAN+rVV10", "starting_structure": "a calculated one from the Alexandria database"}, "values": {"filled_shells": {"Ag 4d": {"electrons_per_atom": 9.9, "centre_eV": -1.93, "lower_mark_eV": -3.2, "upper_mark_eV": -0.6}, "Pb 6s": {"electrons_per_atom": 2.0, "centre_eV": -6.61, "lower_mark_eV": -7.7, "upper_mark_eV": -0.7}, "Pb 6p": {"electrons_per_atom": 1.4, "centre_eV": null, "lower_mark_eV": null, "upper_mark_eV": -1.6}, "Br 4p": {"electrons_per_atom": 5.5, "centre_eV": -1.98, "lower_mark_eV": -3.3, "upper_mark_eV": -0.6}}, "shares_within_0.3_eV_of_the_valence_band_top_percent": {"Br 4p": 66, "Ag 4d": 22, "Pb 6s": 10, "the rest": 2}, "shares_within_0.3_eV_of_the_conduction_band_bottom_percent": {"Pb 6p": 62, "Br 4p": 9, "the rest": 29}, "shares_of_the_highest_filled_state_percent": {"Br 4p": 66, "Ag 4d": 21, "Pb 6s": 11, "the rest": 1}, "shares_of_the_lowest_empty_state_percent": {"Pb 6p": 48, "Br 4p": 7, "the rest": 45}}, "ground_state": {"method": "r²SCAN+rVV10", "program": "our DFT code", "energy_above_hull_meV_per_atom": 42, "magnetic_order": "none"}, "notes_on_the_results": {"notes": ["Part of Pb 6p lies far down, among the s bands, which pull its lower mark down to −14.1 eV, and can pull its centre too, which comes out at −3.89 eV, so neither is given as a value."]}, "run_times": {"this_property": ["Our DFT code, r²SCAN+rVV10 single point with density of states (14 atoms, 4×4×4 k-mesh, 8×8×8 k-mesh for the density of states): 32 s on 16 vCPUs (Intel Xeon)."]}}